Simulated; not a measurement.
{"reaction": "RuCpH(CO)2 → RuH(CO)2 + Cp", "what": "Loss of Cp from dicarbonyl(cyclopentadienyl)hydridoruthenium as a radical, in the gas", "ligands": {"Cp": "cyclopentadienyl", "CO": "carbonyl"}, "about": "Each species is calculated as one uncharged molecule in vacuum, in its lowest form found, whatever its form in a real solid, liquid or vapour. Molecules are chosen to fill series, and some have never been made.", "series": ["Loss of Cp from RuCp(CO)2Z as a radical, in the gas"], "method": {"program": "The DFT code, in Gaussian basis sets, with all electrons and scalar relativity (X2C).", "structures": "Shapes, conformers and spins were searched with the learned potential OrbMol-v2. The lowest few of each spin were then relaxed in PBE0-D3(BJ), which also gave the harmonic vibrations. That used x2c-TZVPPall on C and H, and the energies' basis on other atoms.", "energies": "Single points on those structures, each with a search for lower electronic states, in x2c-TZVPPall (quadruple zeta from K on) with added diffuse functions, and with no counterpoise correction. Open shells are unrestricted, and so is a singlet where that lowers it. Each species has the spin that is lowest in ωB97M-V, which is the main method. ωB97M(2) is a double hybrid. Its second-order term can fail badly for a partly filled d shell, above all in the first row.", "CCSD(T)": "On restricted Hartree–Fock orbitals, in x2c-TZVPPall, plus MP2's change on going to x2c-QZVPPall with added diffuse functions. Hf to Hg instead have cc-pwCVTZ-PP and cc-pwCVQZ-PP, with core potentials. The valence is correlated, with any shells just under it, and the rest is frozen. It isn't extrapolated to a complete basis.", "thermal_terms": "An ideal gas at 1 bar, of rigid rotors with PBE0-D3(BJ)'s unscaled harmonic vibrations. The entropy of modes under about 100 cm⁻¹ is damped by Grimme's formula. Only one conformer counts, so entropies and free energies of floppy molecules are rough. All the methods share these terms, and the spin–orbit shift.", "charges_and_bond_orders": "Intrinsic charges and spin populations come from the DFT code's own form of intrinsic atomic orbitals, and bond orders are Wiberg–Mayer indices in similar orbitals.", "spin_orbit_coupling": "Its shift is that of self-consistent two-component PBE0, in a triple-zeta basis with spin–orbit core potentials on heavy atoms. A light degenerate radical has its first-order lowering instead, and a free F, Cl or Br atom has its hydride's shift plus that lowering (an atom's from the DFT code's built-in PBE atom)."}, "check_against_measurements": "This reaction counts as unchecked, as the check had too few cases like it. On 30 measured transition metals' bond enthalpies (nearly all to F, Cl or methyl, and none of them to Zr or Hf), ωB97M-V is off by a mean of 18 kJ/mol (4.8%), and passes the marks that were set beforehand.", "check_of_the_search": "Of 139 random reactions that were searched again, with 2.5 times the effort and other random starts, 0 of 263 species and 2 of 32 saddles came out over 4 kJ/mol lower. The largest fall in a barrier was 41 kJ/mol (13%). The reaction enthalpies moved by a mean of 0.1 kJ/mol (0.04%). That leaves out 1 whose repeat hadn't ended.", "doubts": ["Some of these results are doubtful; see the notes after them."], "products_less_reactants": {"enthalpy_at_298_K_kJ_per_mol": {"ωB97M-V": 446.9, "PBE0-D3(BJ)": 442.8, "r²SCAN-D4": 442.0, "ωB97M(2)": 500.8, "CCSD(T)": 478.7}, "agreement": "The 5 values agree on its sign. They span 59 kJ/mol, or 13% of ωB97M-V's.", "its_parts_kJ_per_mol": {"ωB97M-V electronic energy": 465.0, "spin–orbit shift": -0.9, "PBE0-D3(BJ) zero-point energy": -23.5, "heating to 298 K": 6.3}, "PBE0-D3(BJ)_entropy_at_298_K_J_per_mol_K": 214, "ωB97M-V_Gibbs_energy_at_1_bar_kJ_per_mol": {"298 K": 383, "500 K": 339, "700 K": 296}, "D3(BJ)_dispersion's_part_of_PBE0's_value_kJ_per_mol": 15.6}, "the_broken_bond_in_PBE0-D3(BJ)": {"ligand": "Cp", "binds": "by 5 of its 5 possible donor atoms", "distances_Å": {"Ru–C": [2.256, 2.257, 2.26, 2.271, 2.273]}, "sum_of_those_bonds'_orders": 1.09, "ligand's_intrinsic_charge_e": -0.3, "ligand's_Bader_charge_e": -0.21, "electronic_energy_to_part_the_unrelaxed_fragments_kJ_per_mol": 514, "their_relaxation_afterwards_kJ_per_mol": {"the rest": -39, "the ligand": -14}}, "ceilings_on_the_rate": {"method": "A rough ceiling, as no path was searched: the equilibrium constant, times the rate at which the two products would rejoin if every collision of hard spheres 5 Å across did so, and at most kT/h. A barrier to rejoining, a change of spin or the need to line up makes the real rate lower, perhaps by powers of ten. It's the forward rate alone, in the high-pressure limit, so a small molecule at a reactor's pressure can be far slower, and a surface far faster. The rates aren't checked against measurements, and an error of 10 kJ/mol changes one 8-fold at 300 °C. The methods share their entropies, whose error can be tenfold too, and isn't in the spread.", "200 °C": {"log10_of_the_rate_per_s": {"PBE0-D3(BJ)": -27.9, "r²SCAN-D4": -27.8, "ωB97M(2)": -34.3, "CCSD(T)": -31.9}, "spread_across_methods_in_powers_of_ten": 6.5, "in_ωB97M-V": {"set_by": "the products' parting", "ΔH_kJ_per_mol": 447, "log10_of_the_prefactor_of_exp(−ΔH/RT)_per_s": 21.0}}, "300 °C": {"log10_of_the_rate_per_s": {"PBE0-D3(BJ)": -19.4, "r²SCAN-D4": -19.3, "ωB97M(2)": -24.7, "CCSD(T)": -22.7}, "spread_across_methods_in_powers_of_ten": 5.4, "in_ωB97M-V": {"set_by": "the products' parting", "ΔH_kJ_per_mol": 447, "log10_of_the_prefactor_of_exp(−ΔH/RT)_per_s": 21.0}}, "400 °C": {"log10_of_the_rate_per_s": {"PBE0-D3(BJ)": -13.4, "r²SCAN-D4": -13.3, "ωB97M(2)": -17.9, "CCSD(T)": -16.2}, "spread_across_methods_in_powers_of_ten": 4.6, "in_ωB97M-V": {"set_by": "the products' parting", "ΔH_kJ_per_mol": 446, "log10_of_the_prefactor_of_exp(−ΔH/RT)_per_s": 20.9}}}, "species": [{"species": "RuCpH(CO)2", "name": "dicarbonyl(cyclopentadienyl)hydridoruthenium", "formula": "C7H6O2Ru", "spin": "singlet", "spins_tried": ["singlet", "triplet", "quintet"], "starts_relaxed": {"by the learned potential": 38, "by DFT, until clearly higher": 6}, "in_PBE0-D3(BJ)": {"bonds_to_the_centre": [{"ligand": "Cp", "count": 1, "binds": "by 5 of its 5 possible donor atoms", "distances_Å": {"Ru–C": [2.256, 2.257, 2.26, 2.271, 2.273]}, "sum_of_those_bonds'_orders": 1.09, "ligand's_intrinsic_charge_e": -0.3}, {"ligand": "H", "count": 1, "distances_Å": {"Ru–H": 1.588}, "bond_order": 0.69, "relaxed_force_constant_N_per_m": 251, "ligand's_intrinsic_charge_e": -0.11}, {"ligand": "CO", "count": 2, "distances_Å": {"Ru–C": 1.856}, "bond_order": 1.08, "relaxed_force_constant_N_per_m": 353, "ligand's_intrinsic_charge_e": -0.07}], "angles_degrees": {"C–Ru–C": [90], "C–Ru–Cp": [131], "C–Ru–H": [84], "Cp–Ru–H": [121]}, "centre's_charge_e": {"intrinsic": 0.55, "Bader": 0.7}, "dipole_moment_D": 3.47, "highest_filled_level_eV": -6.78, "orbital_gap_eV": 6.06, "zero_point_energy_kJ_per_mol": 289.3, "entropy_at_298_K_J_per_mol_K": 401, "strongest_harmonic_infrared_bands_[cm⁻¹,km/mol]": [[547, 76], [759, 86], [2074, 991], [2094, 53], [2129, 838]], "atoms_Å": "Ru 0.000 0.000 0.000; C 0.838 -2.060 -0.401; C 1.260 -1.649 0.887; C 0.095 -1.503 1.702; C -1.032 -1.806 0.912; C -0.576 -2.144 -0.400; H 1.481 -2.252 -1.245; H 2.280 -1.505 1.204; H 0.083 -1.213 2.741; H -2.060 -1.789 1.238; H -1.194 -2.443 -1.231; H 0.749 0.513 -1.303; C -1.421 0.981 -0.681; O -2.302 1.571 -1.111; C 0.705 1.540 0.760; O 1.155 2.480 1.231"}}, {"species": "RuH(CO)2", "name": "dicarbonylhydridoruthenium", "formula": "C2HO2Ru", "spin": "doublet", "⟨S²⟩_in_ωB97M-V": 0.754, "spins_tried": ["doublet", "quartet"], "starts_relaxed": {"by the learned potential": 22, "by DFT, until clearly higher": 13}, "in_PBE0-D3(BJ)": {"bonds_to_the_centre": [{"ligand": "H", "count": 1, "distances_Å": {"Ru–H": 1.557}, "bond_order": 0.88, "relaxed_force_constant_N_per_m": 272, "ligand's_intrinsic_charge_e": -0.05}, {"ligand": "CO", "count": 2, "distances_Å": {"Ru–C": 1.922}, "bond_order": 0.91, "relaxed_force_constant_N_per_m": 237, "ligand's_intrinsic_charge_e": -0.09}], "angles_degrees": {"C–Ru–C": [161], "C–Ru–H": [81]}, "centre's_charge_e": {"intrinsic": 0.22, "Bader": 0.49}, "centre's_intrinsic_spin_population": 1.08, "dipole_moment_D": 1.85, "highest_filled_level_eV": -6.51, "orbital_gap_eV": 3.85, "zero_point_energy_kJ_per_mol": 60.4, "entropy_at_298_K_J_per_mol_K": 329, "strongest_harmonic_infrared_bands_[cm⁻¹,km/mol]": [[125, 18], [418, 123], [2072, 2250], [2152, 27], [2166, 40]], "atoms_Å": "Ru 0.000 0.000 0.000; H 0.367 -1.513 0.038; C -1.737 -0.732 0.374; O -2.692 -1.314 0.593; C 1.884 0.129 -0.360; O 3.001 0.039 -0.562"}}, {"species": "Cp", "name": "cyclopentadienyl radical", "formula": "C5H5", "smiles": "[CH]1C=CC=C1", "spin": "doublet", "⟨S²⟩_in_ωB97M-V": 0.767}], "notes_on_the_results": {"doubts": ["ωB97M-V's reaction energy is 32 kJ/mol below CCSD(T)'s 497 (both electronic), so the main value is unsure.", "The reaction energy by ωB97M(2) lies 54 kJ/mol outside the range of ωB97M-V, PBE0-D3(BJ) and r²SCAN-D4. Either side may be wrong, as where one determinant describes a species badly."]}, "run_times": ["search over shapes, conformers and spins, with the learned potential OrbMol-v2, 3 runs (6 to 16 atoms): 20 to 126 s each on 4 vCPUs (AMD EPYC).", "PBE0-D3(BJ) relaxations and vibrations, in the DFT code (16 atoms): 541 s on 8 vCPUs (AMD EPYC).", "single points in four functionals, with PBE0's charges and bond orders, in the DFT code (16 atoms): 127 s on 8 vCPUs (AMD EPYC).", "PBE0-D3(BJ) relaxations and vibrations, in the DFT code, 2 runs (6 to 10 atoms): 28 to 1,306 s each on 4 vCPUs (AMD EPYC).", "single points in four functionals, with PBE0's charges and bond orders, in the DFT code, 2 runs (6 to 10 atoms): 54 to 153 s each on 4 vCPUs (AMD EPYC).", "PBE0 single points without and with spin–orbit coupling, in the DFT code (16 atoms): 12 s on 8 vCPUs (AMD EPYC).", "CCSD(T) in a triple-zeta basis, and MP2 in a quadruple-zeta one, in the DFT code (16 atoms): 539 s on 16 vCPUs (AMD EPYC).", "PBE0 single points without and with spin–orbit coupling, in the DFT code, 2 runs (6 to 10 atoms): 14 to 39 s each on 4 vCPUs (AMD EPYC).", "CCSD(T) in a triple-zeta basis, and MP2 in a quadruple-zeta one, in the DFT code, 2 runs (6 to 10 atoms): 66 to 316 s each on 8 vCPUs (AMD EPYC).", "PBE0-D3(BJ) single points of the two unrelaxed fragments, in the DFT code (6 atoms): 17 s on 4 vCPUs (AMD EPYC)."]}